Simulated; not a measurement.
{"formula": "ZnMnO3", "space_group": "R-3", "property": "effective masses", "method": {"name": "r²SCAN+U without spin–orbit coupling or phonons, as the bare bands' conductivity masses, averaged over each edge's carriers at 300 K", "program": "The DFT code and BoltzTraP2 26.3.1", "known_error": "We have no test on magnets, whose masses depend strongly on the functional and the U."}, "notes": ["A carrier's mass is the harmonic mean over directions.", "The distance to the next band is the least at one k-point, among the states within 0.1 eV of the edge.", "A density-of-states mass is that of one band with both spins which would hold as many carriers.", "The moments are held in their order, which a real crystal may have lost at 300 K. Another order, even of nearly the same energy, can halve or double a heavy mass.", "These masses can depend strongly on the U, and with the same U two codes differed by a quarter in one of our tests. Real carriers in such a crystal may hop as small polarons, which are left out.", "Coordinates of k are in the reciprocal axes of the conventional cell.", "The remaining notes are on the crystal's structure and ground state.", "In our tests on oxides, the gap in r²SCAN with a U missed measured ones by 0.5 eV on average, and was about as often too wide as too narrow.", "r²SCAN+U can choose the wrong magnetic order, or give one to a crystal that really has none."], "structure": {"cell": {"a": 4.961, "c": 13.757}, "sites": [["Zn", "6c", 0, 0, 0.1339], ["Mn", "6c", 0, 0, 0.3408], ["O", "18f", 0.0155, 0.3745, 0.9229]], "relaxed_in": "r²SCAN+U (U = 1.7 eV on Mn)", "starting_structure": "a calculated one from the Materials Project"}, "values": {"electron_mass_mₑ": 2.3, "electron_masses_by_direction_mₑ": {"in the ab plane": 2.8, "along c": 1.7}, "electron_density_of_states_mass_mₑ": 4.7, "effective_density_of_conduction_states_at_300_K_per_cm3": 2.5e+20, "conduction_bottom_at": "near k = (0.2, 0.4, 1)", "distance_to_the_next_conduction_band_of_its_spin_eV": 0.26, "distance_to_the_conduction_bottom_of_the_other_spin_eV": 0.76, "hole_mass_mₑ": 2.9, "hole_masses_by_direction_mₑ": {"in the ab plane": 2.9, "along c": 2.8}, "hole_density_of_states_mass_mₑ": 5.8, "effective_density_of_valence_states_at_300_K_per_cm3": 3.5e+20, "valence_top_at": "near k = (0.28, 0.16, 0.88)", "distance_to_the_next_valence_band_of_its_spin_eV": 0.16, "distance_to_the_valence_top_of_the_other_spin_eV": 0.42}, "ground_state": {"method": "r²SCAN+U", "program": "dft", "energy_above_hull_meV_per_atom": 8, "magnetic_order": "ferromagnetic"}, "run_times": {"this_property": ["r²SCAN+U single point with band energies, 6 runs (10 atoms, 8×8×8 k-mesh, spin-polarised): from 18 s (bands at 114 k-points) to 36 s (bands at 282 k-points) on 16 vCPUs, summing to 2.5 min.", "BoltzTraP2, band interpolation and Boltzmann transport (10 atoms, 7 bands, 639 irreducible k-points): 13 s on 4 vCPUs (Intel Xeon).", "Together these used 41 vCPU-minutes."]}}